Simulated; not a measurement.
{"formula": "Sr(VO)2(PO4)2·4H2O", "space_group": "Cc", "property": "electric field gradients and quadrupole couplings", "method": {"name": "r²SCAN+U (U = 1 eV on V)", "program": "dft", "known_error": "In our tests on 74 crystals, none a known magnet or with a U, 83 quadrupole couplings lay typically 10% from the measured ones, but small ones can be far off, and in four salts with nearly degenerate d orbitals Fe's Mössbauer splittings were mostly 1.6 to 3 times too large."}, "notes": ["The gradients are for atoms at rest. Vzz is the tensor's principal value of largest size. A coupling is the size of eQVzz/h, for the isotope's tabulated quadrupole moment Q (Stone, IAEA, INDC(NDS)-0833, 2021). A site's number counts its element's sites in the structure's order.", "The gradients are those of the magnetic state, whose order, uneven filling of the orbitals or slight distortion can give a site a gradient or an asymmetry that the structure's symmetry forbids. Where it makes a site's atoms differ, the largest is given. An NQR line leaves out the hyperfine field of that order, which would split it.", "Our tests had no ²H. Where water or a CH₃, NH₃ or NH₄ group turns, a measured coupling is an average, and can be far smaller.", "The remaining notes are on the crystal's structure and ground state.", "r²SCAN+U can choose the wrong magnetic order, or give one to a crystal that really has none.", "A U can give moments to a compound with one d electron that really has none, as it does the metal SrVO₃, and VO₂, whose ions really pair."], "caution": "Some of these results are doubtful; see the notes after them.", "structure": {"cell": {"a": 9.015, "b": 8.996, "c": 12.818, "beta": 100.49}, "sites": [["Sr", "4a", 0.0035, 0.1902, -0.0018], ["V", "4a", 0.1194, 0.1098, 0.7017], ["V", "4a", 0.1452, 0.3853, 0.2898], ["H", "4a", 0.0543, 0.144, 0.4461], ["H", "4a", 0.2222, 0.5014, 0.4977], ["H", "4a", 0.2018, 0.0682, 0.5032], ["H", "4a", 0.1935, 0.3404, 0.5382], ["H", "4a", 0.2934, 0.3166, 0.9318], ["H", "4a", 0.3383, 0.288, 0.0568], ["H", "4a", 0.4144, -0.004, 0.9296], ["H", "4a", 0.4296, 0.0248, 0.0522], ["P", "4a", 0.3832, 0.3598, 0.7451], ["P", "4a", 0.3828, 0.1403, 0.2428], ["O", "4a", 0.0012, 0.2287, 0.3237], ["O", "4a", 0.096, 0.0874, 0.5108], ["O", "4a", 0.1078, 0.3689, 0.1636], ["O", "4a", 0.1349, 0.1164, 0.8279], ["O", "4a", 0.2104, 0.3957, 0.476], ["O", "4a", 0.2559, 0.315, 0.9981], ["O", "4a", 0.2556, 0.0533, 0.1738], ["O", "4a", 0.2738, 0.2558, 0.673], ["O", "4a", 0.3021, 0.4561, 0.8159], ["O", "4a", 0.3212, 0.2442, 0.3203], ["O", "4a", 0.3854, 0.0405, 0.495], ["O", "4a", 0.4567, 0.4544, 0.6678], ["O", "4a", 0.4623, 0.2278, 0.1643], ["O", "4a", 0.4948, 0.038, 0.3142]], "relaxed_in": "r²SCAN+U (U = 1 eV on V)", "starting_structure": "a calculated one from the Materials Project"}, "values": {"sites": {"Sr": {"Vzz_1e21_V_per_m2": 2.36, "asymmetry": 0.38, "isotope": "87Sr", "quadrupole_coupling_size_MHz": 17.4, "highest_NQR_line_MHz": 2.86}, "V1": {"Vzz_1e21_V_per_m2": 6.79, "asymmetry": 0.08, "Vzz_axis": "towards a neighbouring O", "isotope": "51V", "quadrupole_coupling_size_MHz": 8.54, "highest_NQR_line_MHz": 1.83}, "V2": {"Vzz_1e21_V_per_m2": 6.19, "asymmetry": 0.1, "Vzz_axis": "towards a neighbouring O", "isotope": "51V", "quadrupole_coupling_size_MHz": 7.79, "highest_NQR_line_MHz": 1.67}, "H1": {"Vzz_1e21_V_per_m2": 3.15, "asymmetry": 0.11, "isotope": "2H", "quadrupole_coupling_size_MHz": 0.218, "highest_NQR_line_MHz": 0.17}, "H2": {"Vzz_1e21_V_per_m2": 2.95, "asymmetry": 0.13, "isotope": "2H", "quadrupole_coupling_size_MHz": 0.204, "highest_NQR_line_MHz": 0.16}, "H3": {"Vzz_1e21_V_per_m2": 2.97, "asymmetry": 0.12, "isotope": "2H", "quadrupole_coupling_size_MHz": 0.205, "highest_NQR_line_MHz": 0.16}, "H4": {"Vzz_1e21_V_per_m2": 3.66, "asymmetry": 0.11, "isotope": "2H", "quadrupole_coupling_size_MHz": 0.253, "highest_NQR_line_MHz": 0.196}, "H5": {"Vzz_1e21_V_per_m2": 3.94, "asymmetry": 0.1, "isotope": "2H", "quadrupole_coupling_size_MHz": 0.272, "highest_NQR_line_MHz": 0.211}, "H6": {"Vzz_1e21_V_per_m2": 3.14, "asymmetry": 0.12, "isotope": "2H", "quadrupole_coupling_size_MHz": 0.217, "highest_NQR_line_MHz": 0.169}, "H7": {"Vzz_1e21_V_per_m2": 3.46, "asymmetry": 0.14, "isotope": "2H", "quadrupole_coupling_size_MHz": 0.239, "highest_NQR_line_MHz": 0.187}, "H8": {"Vzz_1e21_V_per_m2": 4.15, "asymmetry": 0.1, "isotope": "2H", "quadrupole_coupling_size_MHz": 0.287, "highest_NQR_line_MHz": 0.223}, "P1": {"Vzz_1e21_V_per_m2": 0.42, "asymmetry": 0.48}, "P2": {"Vzz_1e21_V_per_m2": 0.65, "asymmetry": 0.34}, "O1": {"Vzz_1e21_V_per_m2": 9.19, "asymmetry": 0.53, "isotope": "17O", "quadrupole_coupling_size_MHz": 5.69, "highest_NQR_line_MHz": 1.62}, "O2": {"Vzz_1e21_V_per_m2": -12.2, "asymmetry": 0.75, "isotope": "17O", "quadrupole_coupling_size_MHz": 7.54, "highest_NQR_line_MHz": 2.08}, "O3": {"Vzz_1e21_V_per_m2": -2.27, "asymmetry": 0.12, "isotope": "17O", "quadrupole_coupling_size_MHz": 1.4, "highest_NQR_line_MHz": 0.42}, "O4": {"Vzz_1e21_V_per_m2": -2.06, "asymmetry": 0.04, "isotope": "17O", "quadrupole_coupling_size_MHz": 1.28, "highest_NQR_line_MHz": 0.383}, "O5": {"Vzz_1e21_V_per_m2": -12.9, "asymmetry": 0.77, "isotope": "17O", "quadrupole_coupling_size_MHz": 8.01, "highest_NQR_line_MHz": 2.2}, "O6": {"Vzz_1e21_V_per_m2": -12.6, "asymmetry": 0.9, "isotope": "17O", "quadrupole_coupling_size_MHz": 7.77, "highest_NQR_line_MHz": 2.09}, "O7": {"Vzz_1e21_V_per_m2": 9.47, "asymmetry": 0.41, "isotope": "17O", "quadrupole_coupling_size_MHz": 5.86, "highest_NQR_line_MHz": 1.7}, "O8": {"Vzz_1e21_V_per_m2": 9.35, "asymmetry": 0.43, "isotope": "17O", "quadrupole_coupling_size_MHz": 5.79, "highest_NQR_line_MHz": 1.68}, "O9": {"Vzz_1e21_V_per_m2": 9.3, "asymmetry": 0.39, "isotope": "17O", "quadrupole_coupling_size_MHz": 5.76, "highest_NQR_line_MHz": 1.68}, "O10": {"Vzz_1e21_V_per_m2": 9.23, "asymmetry": 0.48, "isotope": "17O", "quadrupole_coupling_size_MHz": 5.71, "highest_NQR_line_MHz": 1.65}, "O11": {"Vzz_1e21_V_per_m2": -13.8, "asymmetry": 0.79, "isotope": "17O", "quadrupole_coupling_size_MHz": 8.54, "highest_NQR_line_MHz": 2.34}, "O12": {"Vzz_1e21_V_per_m2": 9.32, "asymmetry": 0.44, "isotope": "17O", "quadrupole_coupling_size_MHz": 5.77, "highest_NQR_line_MHz": 1.67}, "O13": {"Vzz_1e21_V_per_m2": 9.15, "asymmetry": 0.45, "isotope": "17O", "quadrupole_coupling_size_MHz": 5.66, "highest_NQR_line_MHz": 1.64}, "O14": {"Vzz_1e21_V_per_m2": 9.36, "asymmetry": 0.38, "isotope": "17O", "quadrupole_coupling_size_MHz": 5.8, "highest_NQR_line_MHz": 1.69}}}, "ground_state": {"method": "r²SCAN+U", "program": "dft", "energy_above_hull_meV_per_atom": 0, "magnetic_order": "ferromagnetic", "kind_of_order_is_decided_in_this_method": false}, "notes_on_the_results": {"notes": ["By Löwdin's projections, V1's d orbitals hold 3.19 electrons, and dxy + dx²−y² − (dxz + dyz)/2 − dz² is +0.34, with z along the axis of Vzz; V2's d orbitals hold 3.18 electrons, and dxy + dx²−y² − (dxz + dyz)/2 − dz² is +0.34, with z along the axis of Vzz. These counts move charge from anions to cations, so they compare only between sites with like neighbours, and to about 0.03 electron. A positive imbalance makes Vzz more positive, but uneven p orbitals, which aren't counted, often outweigh it.", "Where the asymmetry is near 1, Vzz's sign and axis say little.", "The remaining notes are on the crystal's structure and ground state.", "The magnetic order is undecided, since the lowest states are too close to rank with confidence.", "The gap depends on the order: in r²SCAN+U and on the same k-points, another state, with opposed spins and no net moment, has a gap that is 0.23 eV wider.", "The electrons with a U may settle in several states, and this is the lowest that a search found in this cell."]}, "run_times": {"this_property": ["r²SCAN+U single point with electric field gradients (54 atoms, 72 k-points, spin-polarised): 1.7 min on 16 vCPUs (AMD EPYC).", "r²SCAN+U single point (54 atoms, 72 k-points, spin-polarised): 99 s on 16 vCPUs (AMD EPYC).", "Together these used 53 vCPU-minutes."]}}